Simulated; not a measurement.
{"material": "Hf0.5Zr0.5O2 with Gd on 12.5% of the cation sites and compensating vacancies on 3.12% of the O sites, as a (001) film at +2% biaxial strain", "wanted": "its permittivity, stiffness and piezoelectric constants", "series": ["Hf0.5Zr0.5O2 with 2n Gd on cation sites and n anion vacancies, in a cell of 32 formula units, as a (001) film at +2% strain: the number n changes", "Hf0.5Zr0.5O2 with 4 X on cation sites and 2 anion vacancies, in a cell of 32 formula units, as a (001) film at +2% strain: the element X changes", "Hf0.5Zr0.5O2 with 4 Gd on cation sites and 2 anion vacancies, in a cell of 32 formula units, as a (001) film: the strain changes", "Fluorite oxides with 4 Gd on cation sites and 2 anion vacancies, in a cell of 32 formula units, as a (001) film at +2% strain: the host changes"], "method": "Plane-wave PAW DFT in our DFT code, at 0 K, in a neutral periodic cell of 32 formula units, Hf14Zr14Gd4O62, with a smooth cutoff centred at 570 eV (510 in HSE06). Structures were searched with the learned potential PET-MAD, and relaxed on the forces of r²SCAN+rVV10. The cations are in one fixed quasi-random arrangement. Vacancies and guest anions are on the lowest sites that a search of each stress-free phase found. The search for the tetragonal phase leans against forms in which Hf and Zr lose their eighth bond, so such a form can lie lower. The film is a bulk cell with no surfaces, whose plane is held at this strain from the same composition's stress-free polar phase (positive is tensile). It can stretch and shear out of that plane. The other phases are clamped to that plane, each in the lowest of the orientations that fit it best. One that wasn't found may last in an orientation that fits less well. The 4f shell of Gd is held in the core. Values in r²SCAN, PBEsol and LDA are each relaxed again in that functional, on its own lattice. Gaps are between the last filled and the first empty level on four k-points that include Γ, after a search for lower electronic states, and HSE06's are on the r²SCAN+rVV10 structures. Optical permittivities and Born charges are by perturbation theory, on k-points that our DFT code refines. The ions' harmonic response, the stiffness and the Berry phases are by finite differences on the k-point (¼, ¼, ¼).", "definitions": "Permittivities are relative and at fixed strain, stiffnesses are at fixed field, and piezoelectric constants are the proper ones. All are those of one domain, with no part from moving walls, hopping defects or a change of phase. Axes 1, 2 and 3 are x, y and z, which lie along or near each cell's a, b and c. In the polar phase a is the long axis, and c points along the polarisation as counted from the fluorite structure. The tetragonal phase has a cell like the fluorite's, and its fourfold axis is that of its largest shift, which is usually a. d33f is along the normal of the film, with the plane across it clamped. A mean is a third of the trace. Stiffnesses are the slopes of the stress in the strained state, and C13 is that of σ3. The effective polar frequency is that at which one vibration with all the Born charges' strength would give the ions' part of the permittivity. The shifts are means along axis 3, for a field or a strain along it, and linearity is tested only there. Coordinations are Hoppe's effective ones.", "known_errors": ["Mean errors of r²SCAN+rVV10 against measurements at room temperature, with marks that were set beforehand: monoclinic and polar fluorites' static permittivity, 17% on 4 values (mark 25%); bulk yttria-stabilised zirconia's static permittivity, 21% on 4 values (mark 20%) and 44% on 1 change with doping, which misses; doped tetragonal and cubic films' static permittivity, 41% on 6 values (mark 25%), which misses; yttria-stabilised zirconia's optical permittivity, 9% on 1 value (mark 10%).", "For HfO2 and its alloys alone, the sizes were off by these amounts: static permittivity −31 to +145% (8 values).", "For ZrO2 and its alloys alone, the sizes were off by these amounts: static permittivity −11 to +27% (6 values); optical permittivity +9% (1 value).", "Laboratories differ by up to about half on these permittivities. Stiffnesses, piezoelectric constants, strained films and uncompensated vacancies weren't checked against measurements.", "Against denser k-meshes, in one or two doped cells, the semilocal permittivities, stiffnesses and e33 moved by 0.2% at most, and the shears' e by under 2%, but the one k-point splits tetragonal HfO2's two equal principal values by up to 6%.", "In 16 polar cells VASP, along our DFT code's patterns of shifts, differed on average by 2.9% in the ions' part of ε33, 3.7% in e33 and 0.6% in C33.", "In 3 doped hafnias, the standard deviation between two or three quasi-random arrangements was 0 to 2% in the monoclinic phase's mean static permittivity, 1 to 5% in the polar one's, 18 to 39% in the tetragonal one's and 7 to 43% in e33.", "In 5 doped zirconias, the standard deviation between two or three quasi-random arrangements was 0 to 1% in the monoclinic phase's mean static permittivity, 1 to 10% in the polar one's, 2 to 7% in the tetragonal one's and 3 to 32% in e33."], "doubts": ["Some of these results are doubtful; see the notes after them."], "phases": {"polar orthorhombic (Pca2₁)": {"mean_static_permittivity": {"r²SCAN+rVV10": 25.8, "PBEsol": 27.4, "LDA": 25.8}, "static_permittivity_normal_to_the_film": {"r²SCAN+rVV10": 28.3, "PBEsol": 29.6, "LDA": 28.2}, "static_permittivity_11_22_33": {"r²SCAN+rVV10": [21.5, 27.6, 28.3], "PBEsol": [22.9, 29.8, 29.6], "LDA": [21.8, 27.3, 28.2]}, "mean_optical_permittivity": {"r²SCAN+rVV10": 4.74, "PBEsol": 5.15, "LDA": 5.17}, "e33_C_per_m2": {"r²SCAN+rVV10": -1.71, "PBEsol": -1.67, "LDA": -1.52}, "e31_C_per_m2": {"r²SCAN+rVV10": -2.14, "PBEsol": -2.14, "LDA": -0.82}, "e32_C_per_m2": {"r²SCAN+rVV10": -1.64, "PBEsol": -1.62, "LDA": -1.17}, "e15_C_per_m2": {"r²SCAN+rVV10": -0.28, "PBEsol": -0.3, "LDA": -0.02}, "e24_C_per_m2": {"r²SCAN+rVV10": 0.46, "PBEsol": 0.48, "LDA": 0.59}, "d33f_pm_per_V": {"r²SCAN+rVV10": -5.15, "PBEsol": -5.27, "LDA": -4.29}, "C11_C22_C33_GPa": {"r²SCAN+rVV10": [241, 335, 336], "PBEsol": [234, 321, 324], "LDA": [291, 353, 343]}, "C23_C13_C12_GPa": {"r²SCAN+rVV10": [107, 82, 77], "PBEsol": [105, 81, 75], "LDA": [119, 108, 107]}, "C44_C55_C66_GPa": {"r²SCAN+rVV10": [73, 53, 86], "PBEsol": [68, 49, 82], "LDA": [73, 57, 90]}, "gap_eV": {"r²SCAN+rVV10": 4.09, "PBEsol": 3.68, "LDA": 3.64, "HSE06": 5.21}, "lattice_constants_A": {"r²SCAN+rVV10": [5.373, 5.189, 5.075], "PBEsol": [5.362, 5.182, 5.066], "LDA": [5.31, 5.144, 5.02]}, "no_value": {"r²SCAN": "It distorted past our own limits for counting it as that phase, or changed its variant. It ended 0.29 Å rms from the pure polar phase, with 6 atoms over 0.7 Å from its sites, and 29% of the way to the monoclinic phase."}, "what_explains_them_in_r²SCAN+rVV10": {"angles_deg": [89.3, 90.4, 90.0], "volume_per_cation_site_A3": 35.37, "density_g_per_cm3": 7.918, "by_element": {"Gd": {"coordination": 6.7, "bond_A": 2.337, "bader_charge_e": 2.21, "mean_born_charge_e": 4.0, "shift_against_O_pm_per_MV_per_cm": 1.12, "shift_against_O_pm_per_percent_of_strain": -1.82}, "Hf": {"coordination": 6.4, "bond_A": 2.132, "bader_charge_e": 2.72, "mean_born_charge_e": 5.16, "shift_against_O_pm_per_MV_per_cm": 1.13, "shift_against_O_pm_per_percent_of_strain": -1.26}, "Zr": {"coordination": 6.4, "bond_A": 2.152, "bader_charge_e": 2.68, "mean_born_charge_e": 5.27, "shift_against_O_pm_per_MV_per_cm": 1.05, "shift_against_O_pm_per_percent_of_strain": -1.05}, "O": {"coordination": 3.3, "bond_A": 2.156, "bader_charge_e": -1.36, "mean_born_charge_e": -2.61}}, "mean_stress_in_the_plane_GPa": 7.4, "anions'_mean_polar_shift_A": 0.231, "vacancies'_and_guest_anions'_sites": [{"what": "anion vacancy", "bonded_sites": ["Gd", "Hf", "Zr"], "nearest_dopant_A": 2.1, "nearest_vacancy_A": 5.9}, {"what": "anion vacancy", "bonded_sites": ["Hf", "Hf", "Zr"], "nearest_dopant_A": 3.4, "nearest_vacancy_A": 5.9}], "effective_polar_frequency_per_cm": 271, "ions'_part_of_the_permittivity_33": {"linear": 23.6, "between fields of ±1 MV/cm": 23.8}, "with_the_ions_clamped": {"e33_C_per_m2": 0.48, "C33_GPa": 395}, "ions'_part_of_e33_C_per_m2": {"linear": -2.18, "between strains of ±0.5%": -2.19}}}, "tetragonal (P4₂/nmc)": {"orientation": "It has its fourfold axis in the film's plane.", "mean_static_permittivity": {"r²SCAN+rVV10": 29.7, "r²SCAN": 30.6, "PBEsol": 31.1, "LDA": 31.4}, "static_permittivity_normal_to_the_film": {"r²SCAN+rVV10": 30.5, "r²SCAN": 32.8, "PBEsol": 32.4, "LDA": 29.5}, "static_permittivity's_principal_values": {"r²SCAN+rVV10": [24.4, 29.5, 35.3], "r²SCAN": [24.1, 30.8, 36.9], "PBEsol": [25.3, 30.8, 37.2], "LDA": [26.0, 29.5, 38.7]}, "mean_optical_permittivity": {"r²SCAN+rVV10": 4.75, "r²SCAN": 4.71, "PBEsol": 5.15, "LDA": 5.18}, "gap_eV": {"r²SCAN+rVV10": 4.44, "r²SCAN": 4.46, "PBEsol": 3.91, "LDA": 3.9, "HSE06": 5.58}, "lattice_constants_A": {"r²SCAN+rVV10": [5.373, 5.189, 5.061], "r²SCAN": [5.391, 5.2, 5.077], "PBEsol": [5.362, 5.182, 5.053], "LDA": [5.31, 5.144, 5.006]}, "share_of_Hf_and_Zr_with_eight_bonds_of_those_that_vacancies_allow": {"r²SCAN+rVV10": 0.24, "r²SCAN": 0.19, "PBEsol": 0.19, "LDA": 0.33}, "what_explains_them_in_r²SCAN+rVV10": {"angles_deg": [90.2, 89.1, 90.0], "volume_per_cation_site_A3": 35.27, "density_g_per_cm3": 7.941, "by_element": {"Gd": {"coordination": 7.2, "bond_A": 2.37, "bader_charge_e": 2.22, "mean_born_charge_e": 3.96, "shift_against_O_pm_per_MV_per_cm": 1.15}, "Hf": {"coordination": 6.3, "bond_A": 2.132, "bader_charge_e": 2.72, "mean_born_charge_e": 5.18, "shift_against_O_pm_per_MV_per_cm": 1.08}, "Zr": {"coordination": 6.3, "bond_A": 2.155, "bader_charge_e": 2.68, "mean_born_charge_e": 5.28, "shift_against_O_pm_per_MV_per_cm": 1.14}, "O": {"coordination": 3.3, "bond_A": 2.164, "bader_charge_e": -1.36, "mean_born_charge_e": -2.62}}, "mean_stress_in_the_plane_GPa": 7.8, "anions'_mean_tetragonal_shift_along_a_b_c_A": [0.21, 0.03, 0.05], "vacancies'_and_guest_anions'_sites": [{"what": "anion vacancy", "bonded_sites": ["Hf", "Hf", "Zr", "Zr"], "nearest_dopant_A": 4.1, "nearest_vacancy_A": 5.7}, {"what": "anion vacancy", "bonded_sites": ["Gd", "Hf", "Hf", "Zr"], "nearest_dopant_A": 2.4, "nearest_vacancy_A": 5.7}], "effective_polar_frequency_per_cm": 248, "ions'_part_of_the_permittivity_33": {"linear": 25.8, "between fields of ±1 MV/cm": 25.9}}}, "monoclinic (P2₁/c)": {"orientation": "It has its long axis (when stress-free) in the film's plane and its twofold axis in the film's plane.", "mean_static_permittivity": {"r²SCAN+rVV10": 18.4, "r²SCAN": 18.9, "PBEsol": 19.3, "LDA": 18.3}, "static_permittivity_normal_to_the_film": {"r²SCAN+rVV10": 20.5, "r²SCAN": 21.1, "PBEsol": 21.6, "LDA": 20.4}, "static_permittivity's_principal_values": {"r²SCAN+rVV10": [16.0, 18.7, 20.6], "r²SCAN": [16.5, 19.2, 21.1], "PBEsol": [16.8, 19.5, 21.6], "LDA": [15.9, 18.5, 20.4]}, "mean_optical_permittivity": {"r²SCAN+rVV10": 4.6, "r²SCAN": 4.57, "PBEsol": 4.98, "LDA": 4.99}, "gap_eV": {"r²SCAN+rVV10": 4.09, "r²SCAN": 4.13, "PBEsol": 3.63, "LDA": 3.59, "HSE06": 5.19}, "lattice_constants_A": {"r²SCAN+rVV10": [5.373, 5.189, 5.174], "r²SCAN": [5.391, 5.2, 5.191], "PBEsol": [5.362, 5.182, 5.174], "LDA": [5.31, 5.144, 5.131]}, "what_explains_them_in_r²SCAN+rVV10": {"angles_deg": [89.9, 99.0, 90.0], "volume_per_cation_site_A3": 35.61, "density_g_per_cm3": 7.864, "by_element": {"Gd": {"coordination": 6.6, "bond_A": 2.307, "bader_charge_e": 2.2, "mean_born_charge_e": 3.99, "shift_against_O_pm_per_MV_per_cm": 0.68}, "Hf": {"coordination": 6.4, "bond_A": 2.12, "bader_charge_e": 2.71, "mean_born_charge_e": 5.12, "shift_against_O_pm_per_MV_per_cm": 0.6}, "Zr": {"coordination": 6.5, "bond_A": 2.137, "bader_charge_e": 2.68, "mean_born_charge_e": 5.19, "shift_against_O_pm_per_MV_per_cm": 0.66}, "O": {"coordination": 3.3, "bond_A": 2.142, "bader_charge_e": -1.36, "mean_born_charge_e": -2.59}}, "mean_stress_in_the_plane_GPa": 0.2, "vacancies'_and_guest_anions'_sites": [{"what": "anion vacancy", "bonded_sites": ["Gd", "Hf", "Zr"], "nearest_dopant_A": 2.1, "nearest_vacancy_A": 5.5}, {"what": "anion vacancy", "bonded_sites": ["Hf", "Hf", "Zr"], "nearest_dopant_A": 3.6, "nearest_vacancy_A": 5.5}], "effective_polar_frequency_per_cm": 333, "ions'_part_of_the_permittivity_33": {"linear": 15.8, "between fields of ±1 MV/cm": 15.9}}}}, "changes": {"from": "Hf0.5Zr0.5O2 with Gd on 12.5% of the cation sites and compensating vacancies on 3.12% of the O sites, as a (001) film at 0% biaxial strain", "the polar phase's static permittivity normal to the film": {"r²SCAN+rVV10": 1.1, "PBEsol": 0.7, "LDA": 1.1, "methods_agree_on_the_sign": "yes"}, "the polar phase's e33, in C/m²": {"r²SCAN+rVV10": -0.84, "PBEsol": -0.91, "LDA": -0.52, "methods_agree_on_the_sign": "yes"}, "the polar phase's d33 with its plane clamped, in pm/V": {"r²SCAN+rVV10": -2.96, "PBEsol": -3.35, "LDA": -1.76, "methods_agree_on_the_sign": "yes"}, "the tetragonal phase's static permittivity normal to the film, with its fourfold axis in the film's plane": {"r²SCAN+rVV10": -0.4, "r²SCAN": 0.6, "PBEsol": 0.3, "LDA": 1.0, "methods_agree_on_the_sign": "no", "note": "In at least one method the other case's tetragonal cell is far from its pure phase."}}, "r²SCAN+rVV10_structure_of_the_polar_phase": {"cell_A": [[10.745, 0.0, 0.0], [0.0, 10.378, 0.0], [-0.063, 0.117, 10.15]], "fractional_positions": {"Gd": "0.9901 0.9973 0.0008; 0.7626 0.4835 0.7323; 0.4975 0.4901 0.5018; 0.5120 0.2546 0.2499", "Hf": "0.9836 0.9897 0.5040; 0.0213 0.7543 0.2458; 0.9901 0.4953 0.4927; 0.0165 0.2570 0.7508; 0.7343 0.7571 0.5007; 0.7585 0.2552 0.4856; 0.4983 0.7660 0.7492; 0.5123 0.7504 0.2407; 0.4825 0.4954 0.0058; 0.5071 0.2629 0.7691; 0.2623 0.9931 0.2477; 0.2347 0.7567 0.9972; 0.2268 0.7537 0.5024; 0.2321 0.2653 0.0065", "Zr": "0.0149 0.7548 0.7521; 0.9836 0.4928 0.9980; 0.0203 0.2607 0.2516; 0.7650 0.9935 0.7491; 0.7644 0.9951 0.2593; 0.7431 0.7708 0.0206; 0.7670 0.4925 0.2485; 0.7360 0.2594 0.9991; 0.4832 0.9944 0.9995; 0.4724 0.9701 0.4858; 0.2585 0.9966 0.7492; 0.2654 0.4919 0.7485; 0.2663 0.4926 0.2525; 0.2373 0.2573 0.5040", "O": "0.8540 0.8535 0.8768; 0.8834 0.8527 0.6279; 0.8566 0.8652 0.3845; 0.8813 0.8540 0.1388; 0.9253 0.5971 0.8236; 0.8268 0.5904 0.5464; 0.9371 0.5924 0.3130; 0.8159 0.5955 0.0650; 0.8696 0.3464 0.8740; 0.8972 0.3556 0.6155; 0.8758 0.3607 0.3693; 0.8883 0.3643 0.1239; 0.9260 0.0951 0.8115; 0.8179 0.0888 0.5767; 0.9265 0.1026 0.3375; 0.8136 0.1054 0.0943; 0.6101 0.8610 0.8787; 0.6231 0.9059 0.6231; 0.6023 0.8670 0.3782; 0.6366 0.8991 0.1311; 0.6073 0.6489 0.6317; 0.6799 0.6521 0.3297; 0.5751 0.6578 0.0719; 0.6061 0.3958 0.8736; 0.6335 0.3234 0.6205; 0.6413 0.3870 0.3733; 0.6395 0.3964 0.1174; 0.6734 0.1477 0.8244; 0.6668 0.1288 0.3638; 0.5687 0.1566 0.0584; 0.3572 0.8630 0.8727; 0.3768 0.8508 0.6215; 0.3534 0.8498 0.3744; 0.3897 0.8596 0.1231; 0.4394 0.5994 0.8324; 0.3218 0.6006 0.5830; 0.4313 0.5928 0.3135; 0.3218 0.5998 0.0744; 0.3637 0.3620 0.8793; 0.3853 0.3489 0.6354; 0.3586 0.3593 0.3798; 0.3764 0.3668 0.1217; 0.4298 0.0901 0.8216; 0.3353 0.0948 0.5759; 0.4246 0.0728 0.3241; 0.3198 0.0964 0.0763; 0.1168 0.8826 0.8681; 0.1345 0.8922 0.6208; 0.1046 0.8903 0.3738; 0.1458 0.8818 0.1277; 0.1821 0.6506 0.8265; 0.0696 0.6546 0.5768; 0.1795 0.6541 0.3299; 0.0678 0.6601 0.0703; 0.1135 0.3888 0.8761; 0.1400 0.3912 0.6257; 0.1171 0.3901 0.3763; 0.1357 0.4015 0.1258; 0.1791 0.1544 0.8327; 0.0751 0.1505 0.5806; 0.1825 0.1532 0.3293; 0.0776 0.1706 0.0844"}}, "notes_on_the_results": {"doubts": ["In every method the tetragonal cell has distorted with the cell's own period, and only 19 to 33% of the Hf and Zr that could have eight bonds keep them. That can halve its permittivity."]}, "run_times": ["one phase's search with PET-MAD, and its r²SCAN+rVV10 relaxations in our DFT code, 3 runs (94 atoms): 1,445 to 1,863 s each on 4 vCPUs (AMD EPYC).", "one phase's search with PET-MAD, and its r²SCAN+rVV10 relaxations in our DFT code, 3 runs (94 atoms): 2,095 to 2,806 s each on 8 vCPUs (AMD EPYC).", "one phase's r²SCAN+rVV10 relaxations in our DFT code as a clamped film, with starts and steps from PET-MAD, 3 runs (94 atoms): 324 to 1,228 s each on 8 vCPUs (Intel Xeon).", "r²SCAN+rVV10 relaxations and responses to fields and strains, for 3 phases, in our DFT code (94 atoms): 5,161 s on 16 vCPUs (Intel Xeon).", "the phases relaxed again in r²SCAN, in our DFT code, with steps from PET-MAD (94 atoms): 571 s on 8 vCPUs (Intel Xeon).", "r²SCAN relaxations and responses to fields and strains, for 2 phases, in our DFT code (94 atoms): 3,382 s on 16 vCPUs (Intel Xeon).", "the phases relaxed again in PBEsol, in our DFT code, with steps from PET-MAD (94 atoms): 285 s on 8 vCPUs (Intel Xeon).", "PBEsol relaxations and responses to fields and strains, for 3 phases, in our DFT code (94 atoms): 2,385 s on 16 vCPUs (Intel Xeon).", "the phases relaxed again in LDA, in our DFT code, with steps from PET-MAD (94 atoms): 935 s on 8 vCPUs (Intel Xeon).", "LDA relaxations and responses to fields and strains, for 3 phases, in our DFT code (94 atoms): 4,426 s on 16 vCPUs (Intel Xeon).", "HSE06 single points in our DFT code, with a search for lower electronic states (94 atoms): 30 s on one H100."]}